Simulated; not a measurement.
{"formula": "SrZrO3", "space_group": "Pm-3m", "property": "infrared spectrum", "method": {"name": "r²SCAN, from the harmonic vibrations at Γ and the Born charges", "program": "dft", "known_error": "In our tests of r²SCAN on 200 measured infrared and Raman lines of 41 crystals, half of the frequencies were within 1.6% and nine in ten within 7%, soft ones worst, but no intensity was compared with a measurement."}, "notes": ["By symmetry, the optical modes are 3T1u, seen in infrared spectra alone; and T2u, seen in neither.", "The lines are at their harmonic, transverse frequencies, and a negative one is imaginary. Stability away from Γ wasn't calculated. Intensities are areas, averaged over directions and for a mole of the formula as it's written. A relative one has the largest as 100, and is null where symmetry forbids the line. Only the main shares of the kinetic energy are given. A line with no motion named may still stretch bonds.", "The remaining notes are on the crystal's structure and ground state.", "The gap in r²SCAN is typically 20 to 30% too narrow, by our tests."], "caution": "Some of these results are doubtful; see the notes after them.", "structure": {"cell": {"a": 4.147}, "sites": [["Sr", "1a", 0, 0, 0], ["Zr", "1b", 0.5, 0.5, 0.5], ["O", "3c", 0, 0.5, 0.5]], "relaxed_in": "r²SCAN", "starting_structure": "a calculated one from the Materials Project"}, "values": {"infrared_active_lines": 3, "strongest_line_cm-1": null, "as_calculated_for_the_unstable_structure": {"strongest_line_cm-1": 565, "its_intensity_km_per_mol": 3029, "total_intensity_km_per_mol": 6716, "highest_polar_longitudinal_frequency_cm-1": 766, "lines": [{"frequency_cm-1": -64, "symmetry": "T1u", "relative_intensity": 61, "raman_active": false, "kinetic_energy": "O 50%, Sr 47%"}, {"frequency_cm-1": 123, "symmetry": "T2u", "relative_intensity": null, "raman_active": false, "kinetic_energy": "O 100%"}, {"frequency_cm-1": 204, "symmetry": "T1u", "relative_intensity": 61, "raman_active": false, "kinetic_energy": "Zr 54%, O 31%"}, {"frequency_cm-1": 565, "symmetry": "T1u", "relative_intensity": 100, "raman_active": false, "kinetic_energy": "O 97%", "motion": "stretches Zr–O"}]}}, "ground_state": {"method": "r²SCAN", "program": "dft", "energy_above_hull_meV_per_atom": 51, "magnetic_order": "none"}, "notes_on_the_results": {"notes": ["No line or strength counts as a value, since the structure is unstable.", "The Born charges, as means over directions and each element's atoms, are 2.54 for Sr, 5.91 for Zr and −2.81 for O.", "An imaginary frequency means that in r²SCAN the crystal would distort along that vibration. Moving the atoms along the vibration at 64i cm⁻¹ would lower the space group to P4mm, R3m or Amm2, or further, depending on how its components are combined.", "The remaining notes are on the crystal's structure and ground state.", "The crystal lies 51 meV per atom above another structure of this formula, a measured one (COD 1528398) in space group Pnma."]}, "run_times": {"this_property": ["r²SCAN DFPT Γ-point phonons, permittivity and Born charges with their ground state (5 atoms, 128 k-points, 128-point k-mesh for the field's response in a reduced basis): 41 s on 4 vCPUs (AMD EPYC)."]}}